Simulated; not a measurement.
{"formula": "ZnS", "space_group": "P6_3mc", "property": "shifts of the vibrations at Γ with pressure", "method": {"name": "harmonic modes at Γ, from force constants by perturbation theory in r²SCAN, in cells with 2% less and more volume, with the shape and atoms relaxed", "program": "The DFT code, with our own scripts for the modes and their slopes", "known_error": "In our tests on 14 insulators without moments, half of 62 measured slopes, all under 10 cm⁻¹ per GPa, were met within 0.4, and nine in ten within 1.1."}, "notes": ["A Grüneisen parameter is −d ln ν/d ln V, and a slope is that times the frequency over the bulk modulus, both at zero pressure and 0 K.", "Under 50 cm⁻¹ neither a Grüneisen parameter nor a slope counts as a value, since a small error in the forces can change them much.", "In our tests, two codes' Grüneisen parameters differed by up to 0.15 for lines above 170 cm⁻¹, and mostly by up to 0.4 for those from 90 to 150, and none under 90 was compared. For a line near 90 cm⁻¹ that pressure softens fast, they were −5.9 and −4.4.", "Polar modes are taken at their transverse frequencies.", "The remaining notes are on the crystal's structure and ground state.", "The gap in r²SCAN is typically 20 to 30% too narrow, by our tests."], "caution": "Some of these results are doubtful; see the notes after them.", "values": {"highest_mode_slope_cm-1_per_GPa": 4.8, "highest_mode_gruneisen_parameter": 1.11, "least_gruneisen_parameter_of_modes_from_50_cm-1": -1.1, "modes": [{"frequency_cm-1": 18, "symmetry": "E2", "allowed_in": "Raman", "gruneisen_parameter": null, "slope_cm-1_per_GPa": null, "kinetic_energy_and_motion": "Zn 68%, S 32%"}, {"frequency_cm-1": 18, "symmetry": "E2", "allowed_in": "Raman", "gruneisen_parameter": null, "slope_cm-1_per_GPa": null, "kinetic_energy_and_motion": "Zn 68%, S 32%"}, {"frequency_cm-1": 34, "symmetry": "E1", "allowed_in": "Raman and infrared", "gruneisen_parameter": null, "slope_cm-1_per_GPa": null, "kinetic_energy_and_motion": "Zn 69%, S 31%"}, {"frequency_cm-1": 34, "symmetry": "E1", "allowed_in": "Raman and infrared", "gruneisen_parameter": null, "slope_cm-1_per_GPa": null, "kinetic_energy_and_motion": "Zn 69%, S 31%"}, {"frequency_cm-1": 39, "symmetry": "B1", "allowed_in": "neither Raman nor infrared", "gruneisen_parameter": null, "slope_cm-1_per_GPa": null, "kinetic_energy_and_motion": "Zn 68%, S 32%"}, {"frequency_cm-1": 40, "symmetry": "B1", "allowed_in": "neither Raman nor infrared", "gruneisen_parameter": null, "slope_cm-1_per_GPa": null, "kinetic_energy_and_motion": "Zn 68%, S 32%"}, {"frequency_cm-1": 47, "symmetry": "E2", "allowed_in": "Raman", "gruneisen_parameter": null, "slope_cm-1_per_GPa": null, "kinetic_energy_and_motion": "Zn 71%, S 29%"}, {"frequency_cm-1": 48, "symmetry": "E2", "allowed_in": "Raman", "gruneisen_parameter": null, "slope_cm-1_per_GPa": null, "kinetic_energy_and_motion": "Zn 71%, S 29%"}, {"frequency_cm-1": 57, "symmetry": "E1", "allowed_in": "Raman and infrared", "gruneisen_parameter": -0.7, "slope_cm-1_per_GPa": -0.5, "kinetic_energy_and_motion": "Zn 72%, S 28%"}, {"frequency_cm-1": 58, "symmetry": "E1", "allowed_in": "Raman and infrared", "gruneisen_parameter": -0.6, "slope_cm-1_per_GPa": -0.5, "kinetic_energy_and_motion": "Zn 72%, S 28%"}, {"frequency_cm-1": 64, "symmetry": "E2", "allowed_in": "Raman", "gruneisen_parameter": -0.8, "slope_cm-1_per_GPa": -0.7, "kinetic_energy_and_motion": "Zn 74%, S 26%"}, {"frequency_cm-1": 65, "symmetry": "E2", "allowed_in": "Raman", "gruneisen_parameter": -0.8, "slope_cm-1_per_GPa": -0.7, "kinetic_energy_and_motion": "Zn 74%, S 26%"}, {"frequency_cm-1": 69, "symmetry": "E1", "allowed_in": "Raman and infrared", "gruneisen_parameter": -0.9, "slope_cm-1_per_GPa": -0.8, "kinetic_energy_and_motion": "Zn 75%, S 25%"}, {"frequency_cm-1": 69, "symmetry": "E1", "allowed_in": "Raman and infrared", "gruneisen_parameter": -0.9, "slope_cm-1_per_GPa": -0.8, "kinetic_energy_and_motion": "Zn 75%, S 25%"}, {"frequency_cm-1": 71, "symmetry": "E2", "allowed_in": "Raman", "gruneisen_parameter": -1.0, "slope_cm-1_per_GPa": -0.9, "kinetic_energy_and_motion": "Zn 75%, S 25%"}, {"frequency_cm-1": 71, "symmetry": "E2", "allowed_in": "Raman", "gruneisen_parameter": -1.0, "slope_cm-1_per_GPa": -0.9, "kinetic_energy_and_motion": "Zn 75%, S 25%"}, {"frequency_cm-1": 72, "symmetry": "E1", "allowed_in": "Raman and infrared", "gruneisen_parameter": -1.1, "slope_cm-1_per_GPa": -1.0, "kinetic_energy_and_motion": "Zn 76%, S 24%"}, {"frequency_cm-1": 77, "symmetry": "A1", "allowed_in": "Raman and infrared", "gruneisen_parameter": 1.2, "slope_cm-1_per_GPa": 1.1, "kinetic_energy_and_motion": "Zn 70%, S 30%"}, {"frequency_cm-1": 78, "symmetry": "A1", "allowed_in": "Raman and infrared", "gruneisen_parameter": 1.2, "slope_cm-1_per_GPa": 1.2, "kinetic_energy_and_motion": "Zn 70%, S 30%"}, {"frequency_cm-1": 112, "symmetry": "B1", "allowed_in": "neither Raman nor infrared", "gruneisen_parameter": 1.1, "slope_cm-1_per_GPa": 1.6, "kinetic_energy_and_motion": "Zn 74%, S 26%"}, {"frequency_cm-1": 112, "symmetry": "B1", "allowed_in": "neither Raman nor infrared", "gruneisen_parameter": 1.1, "slope_cm-1_per_GPa": 1.6, "kinetic_energy_and_motion": "Zn 74%, S 26%"}, {"frequency_cm-1": 142, "symmetry": "A1", "allowed_in": "Raman and infrared", "gruneisen_parameter": 1.1, "slope_cm-1_per_GPa": 1.9, "kinetic_energy_and_motion": "Zn 79%, S 21%"}, {"frequency_cm-1": 142, "symmetry": "A1", "allowed_in": "Raman and infrared", "gruneisen_parameter": 1.1, "slope_cm-1_per_GPa": 1.9, "kinetic_energy_and_motion": "Zn 79%, S 21%"}, {"frequency_cm-1": 165, "symmetry": "B1", "allowed_in": "neither Raman nor infrared", "gruneisen_parameter": 1.0, "slope_cm-1_per_GPa": 2.1, "kinetic_energy_and_motion": "Zn 85%"}, {"frequency_cm-1": 166, "symmetry": "B1", "allowed_in": "neither Raman nor infrared", "gruneisen_parameter": 1.0, "slope_cm-1_per_GPa": 2.1, "kinetic_energy_and_motion": "Zn 85%"}, {"frequency_cm-1": 183, "symmetry": "A1", "allowed_in": "Raman and infrared", "gruneisen_parameter": 0.95, "slope_cm-1_per_GPa": 2.2, "kinetic_energy_and_motion": "Zn 91%"}, {"frequency_cm-1": 183, "symmetry": "A1", "allowed_in": "Raman and infrared", "gruneisen_parameter": 0.94, "slope_cm-1_per_GPa": 2.2, "kinetic_energy_and_motion": "Zn 91%"}, {"frequency_cm-1": 193, "symmetry": "B1", "allowed_in": "neither Raman nor infrared", "gruneisen_parameter": 0.9, "slope_cm-1_per_GPa": 2.2, "kinetic_energy_and_motion": "Zn 96%"}, {"frequency_cm-1": 193, "symmetry": "B1", "allowed_in": "neither Raman nor infrared", "gruneisen_parameter": 0.9, "slope_cm-1_per_GPa": 2.2, "kinetic_energy_and_motion": "Zn 96%"}, {"frequency_cm-1": 196, "symmetry": "A1", "allowed_in": "Raman and infrared", "gruneisen_parameter": 0.88, "slope_cm-1_per_GPa": 2.2, "kinetic_energy_and_motion": "Zn 97%"}, {"frequency_cm-1": 273, "symmetry": "A1", "allowed_in": "Raman and infrared", "gruneisen_parameter": 1.81, "slope_cm-1_per_GPa": 6.3, "kinetic_energy_and_motion": "S 67%, Zn 33%; stretches Zn–S"}, {"frequency_cm-1": 273, "symmetry": "E1", "allowed_in": "Raman and infrared", "gruneisen_parameter": 1.77, "slope_cm-1_per_GPa": 6.2, "kinetic_energy_and_motion": "S 67%, Zn 33%; stretches Zn–S"}, {"frequency_cm-1": 274, "symmetry": "E2", "allowed_in": "Raman", "gruneisen_parameter": 1.77, "slope_cm-1_per_GPa": 6.2, "kinetic_energy_and_motion": "S 68%, Zn 32%; stretches Zn–S"}, {"frequency_cm-1": 274, "symmetry": "E2", "allowed_in": "Raman", "gruneisen_parameter": 1.77, "slope_cm-1_per_GPa": 6.2, "kinetic_energy_and_motion": "S 68%, Zn 32%; stretches Zn–S"}, {"frequency_cm-1": 275, "symmetry": "E1", "allowed_in": "Raman and infrared", "gruneisen_parameter": 1.79, "slope_cm-1_per_GPa": 6.2, "kinetic_energy_and_motion": "S 69%, Zn 31%; stretches Zn–S"}, {"frequency_cm-1": 276, "symmetry": "E1", "allowed_in": "Raman and infrared", "gruneisen_parameter": 1.77, "slope_cm-1_per_GPa": 6.2, "kinetic_energy_and_motion": "S 69%, Zn 31%; stretches Zn–S"}, {"frequency_cm-1": 277, "symmetry": "E2", "allowed_in": "Raman", "gruneisen_parameter": 1.8, "slope_cm-1_per_GPa": 6.3, "kinetic_energy_and_motion": "S 71%, Zn 29%; stretches Zn–S"}, {"frequency_cm-1": 278, "symmetry": "E2", "allowed_in": "Raman", "gruneisen_parameter": 1.78, "slope_cm-1_per_GPa": 6.3, "kinetic_energy_and_motion": "S 71%, Zn 29%; stretches Zn–S"}, {"frequency_cm-1": 280, "symmetry": "E1", "allowed_in": "Raman and infrared", "gruneisen_parameter": 1.81, "slope_cm-1_per_GPa": 6.4, "kinetic_energy_and_motion": "S 72%, Zn 28%; stretches Zn–S"}, {"frequency_cm-1": 281, "symmetry": "E1", "allowed_in": "Raman and infrared", "gruneisen_parameter": 1.8, "slope_cm-1_per_GPa": 6.4, "kinetic_energy_and_motion": "S 72%, Zn 28%; stretches Zn–S"}, {"frequency_cm-1": 282, "symmetry": "E2", "allowed_in": "Raman", "gruneisen_parameter": 1.81, "slope_cm-1_per_GPa": 6.5, "kinetic_energy_and_motion": "S 74%, Zn 26%; stretches Zn–S"}, {"frequency_cm-1": 284, "symmetry": "E2", "allowed_in": "Raman", "gruneisen_parameter": 1.8, "slope_cm-1_per_GPa": 6.5, "kinetic_energy_and_motion": "S 74%, Zn 26%; stretches Zn–S"}, {"frequency_cm-1": 285, "symmetry": "E1", "allowed_in": "Raman and infrared", "gruneisen_parameter": 1.81, "slope_cm-1_per_GPa": 6.6, "kinetic_energy_and_motion": "S 75%, Zn 25%; stretches Zn–S"}, {"frequency_cm-1": 286, "symmetry": "E1", "allowed_in": "Raman and infrared", "gruneisen_parameter": 1.81, "slope_cm-1_per_GPa": 6.6, "kinetic_energy_and_motion": "S 75%, Zn 25%; stretches Zn–S"}, {"frequency_cm-1": 287, "symmetry": "E2", "allowed_in": "Raman", "gruneisen_parameter": 1.82, "slope_cm-1_per_GPa": 6.6, "kinetic_energy_and_motion": "S 75%, Zn 25%; stretches Zn–S"}, {"frequency_cm-1": 288, "symmetry": "E2", "allowed_in": "Raman", "gruneisen_parameter": 1.82, "slope_cm-1_per_GPa": 6.7, "kinetic_energy_and_motion": "S 75%, Zn 25%; stretches Zn–S"}, {"frequency_cm-1": 288, "symmetry": "E1", "allowed_in": "Raman and infrared", "gruneisen_parameter": 1.82, "slope_cm-1_per_GPa": 6.7, "kinetic_energy_and_motion": "S 76%, Zn 24%; stretches Zn–S"}, {"frequency_cm-1": 338, "symmetry": "B1", "allowed_in": "neither Raman nor infrared", "gruneisen_parameter": 1.35, "slope_cm-1_per_GPa": 5.8, "kinetic_energy_and_motion": "S 95%; stretches Zn–S"}, {"frequency_cm-1": 338, "symmetry": "A1", "allowed_in": "Raman and infrared", "gruneisen_parameter": 1.36, "slope_cm-1_per_GPa": 5.8, "kinetic_energy_and_motion": "S 96%; stretches Zn–S"}, {"frequency_cm-1": 338, "symmetry": "A1", "allowed_in": "Raman and infrared", "gruneisen_parameter": 1.31, "slope_cm-1_per_GPa": 5.6, "kinetic_energy_and_motion": "S 91%; stretches Zn–S"}, {"frequency_cm-1": 338, "symmetry": "B1", "allowed_in": "neither Raman nor infrared", "gruneisen_parameter": 1.34, "slope_cm-1_per_GPa": 5.8, "kinetic_energy_and_motion": "S 94%; stretches Zn–S"}, {"frequency_cm-1": 338, "symmetry": "A1", "allowed_in": "Raman and infrared", "gruneisen_parameter": 1.31, "slope_cm-1_per_GPa": 5.7, "kinetic_energy_and_motion": "S 91%; stretches Zn–S"}, {"frequency_cm-1": 338, "symmetry": "B1", "allowed_in": "neither Raman nor infrared", "gruneisen_parameter": 1.26, "slope_cm-1_per_GPa": 5.4, "kinetic_energy_and_motion": "S 85%; stretches Zn–S"}, {"frequency_cm-1": 339, "symmetry": "B1", "allowed_in": "neither Raman nor infrared", "gruneisen_parameter": 1.26, "slope_cm-1_per_GPa": 5.4, "kinetic_energy_and_motion": "S 86%; stretches Zn–S"}, {"frequency_cm-1": 339, "symmetry": "A1", "allowed_in": "Raman and infrared", "gruneisen_parameter": 1.2, "slope_cm-1_per_GPa": 5.2, "kinetic_energy_and_motion": "S 79%, Zn 21%; stretches Zn–S"}, {"frequency_cm-1": 340, "symmetry": "A1", "allowed_in": "Raman and infrared", "gruneisen_parameter": 1.21, "slope_cm-1_per_GPa": 5.2, "kinetic_energy_and_motion": "S 80%, Zn 20%; stretches Zn–S"}, {"frequency_cm-1": 340, "symmetry": "B1", "allowed_in": "neither Raman nor infrared", "gruneisen_parameter": 1.15, "slope_cm-1_per_GPa": 5.0, "kinetic_energy_and_motion": "S 74%, Zn 26%; stretches Zn–S"}, {"frequency_cm-1": 341, "symmetry": "B1", "allowed_in": "neither Raman nor infrared", "gruneisen_parameter": 1.16, "slope_cm-1_per_GPa": 5.0, "kinetic_energy_and_motion": "S 74%, Zn 26%; stretches Zn–S"}, {"frequency_cm-1": 341, "symmetry": "A1", "allowed_in": "Raman and infrared", "gruneisen_parameter": 1.12, "slope_cm-1_per_GPa": 4.9, "kinetic_energy_and_motion": "S 70%, Zn 30%; stretches Zn–S"}, {"frequency_cm-1": 342, "symmetry": "A1", "allowed_in": "Raman and infrared", "gruneisen_parameter": 1.13, "slope_cm-1_per_GPa": 4.9, "kinetic_energy_and_motion": "S 71%, Zn 29%; stretches Zn–S"}, {"frequency_cm-1": 342, "symmetry": "B1", "allowed_in": "neither Raman nor infrared", "gruneisen_parameter": 1.1, "slope_cm-1_per_GPa": 4.8, "kinetic_energy_and_motion": "S 68%, Zn 32%; stretches Zn–S"}, {"frequency_cm-1": 342, "symmetry": "B1", "allowed_in": "neither Raman nor infrared", "gruneisen_parameter": 1.11, "slope_cm-1_per_GPa": 4.8, "kinetic_energy_and_motion": "S 69%, Zn 31%; stretches Zn–S"}], "bulk_modulus_GPa": 79, "percent_change_of_axes_for_1_percent_of_volume": {"a": 0.34, "c": 0.32}}, "measured": ["Measured on ZnS (4-coordinated): bulk modulus 75 GPa.", "Measured on ZnS (sphalerite, F-43m): bulk modulus 75.2 GPa (isotropic polycrystal average).", "Measured on ZnS (zincblende, F-43m): bulk modulus 77 GPa (low-temperature limit)."], "structure": {"cell": {"a": 3.811, "c": 49.799}, "sites": [["Zn", "2a", 0, 0, 0], ["Zn", "2a", 0, 0, 0.1252], ["Zn", "2a", 0, 0, 0.3126], ["Zn", "2b", "1/3", "2/3", 0.0626], ["Zn", "2b", "1/3", "2/3", 0.2501], ["Zn", "2b", "1/3", "2/3", 0.4375], ["Zn", "2b", "1/3", "2/3", 0.6876], ["Zn", "2b", "1/3", "2/3", 0.875], ["S", "2a", 0, 0, 0.0469], ["S", "2a", 0, 0, 0.172], ["S", "2a", 0, 0, 0.3594], ["S", "2b", "1/3", "2/3", 0.1095], ["S", "2b", "1/3", "2/3", 0.297], ["S", "2b", "1/3", "2/3", 0.4844], ["S", "2b", "1/3", "2/3", 0.7345], ["S", "2b", "1/3", "2/3", 0.9219]], "relaxed_in": "r²SCAN", "starting_structure": "a measured one from the Crystallography Open Database"}, "ground_state": {"method": "r²SCAN", "program": "dft", "energy_above_hull_meV_per_atom": 0, "magnetic_order": "none"}, "notes_on_the_results": {"notes": ["The lowest frequency is too near zero to tell whether the crystal would distort, since for such a vibration a real one under 20 cm⁻¹ can't be told from an imaginary one.", "In its harmonic spectrum, by frozen waves, a mode at Γ or on the zone's boundary is too soft, beside the calculation's noise, to be sure of its frequency or that it's real."]}, "run_times": {"this_property": ["r²SCAN relaxation in a fixed cell, 5 runs (32 atoms, 100 k-points): from 20 s (1 step) to 37 s (4 steps) on 16 vCPUs (AMD EPYC), summing to 2.3 min.", "r²SCAN DFPT Γ-point phonons with their ground state, 3 runs (32 atoms, 49 k-points): 2.1 to 2.7 min each on 16 vCPUs (AMD EPYC), summing to 7.4 min.", "Together these used 2.6 vCPU-hours."]}}